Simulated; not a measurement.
{"film": "Ir", "face": "Ir(111)", "precursor": "Ir(acac)3", "co_reactants": ["N2O"], "abbreviations": {"Hacac": "acetylacetone (enol), C5H8O2", "acac": "acetylacetonate, C5H7O2"}, "about": "A calculated cycle of thermal atomic layer deposition (ALD), in growth on one face of the film itself, so it says nothing of nucleation on another material. Its values are calculated, and use a measurement only where they say so. The precursor and the process may never have been tried, and volatility wasn't calculated. * marks an adsorbed species, (g) a gas and (s) a solid. Formulas show which atoms are joined, and no multiple bonds.", "caveat": "In rev-vdW-DF2's tests of this slab with Cl, CO and an adatom, a finer k-mesh than the energies' moved an energy of adsorption by up to 0.02 eV (1.0%), a wider cell (where the site was the same) by 0.05 eV (2.3%), and more held layers by 0.06 eV (2.9%), where the percentages are of those energies' mean size.", "series": ["Thermal ALD on Ir(111) with N2O, in which the metal's precursor changes", "Thermal ALD on Ir(111) from Ir(acac)3, in which the co-reactant changes", "Thermal ALD from Ir(acac)3 and N2O, in which the film or its face changes"], "conditions": "Ir(acac)3 at 10 Pa for 2 s, then N2O at 100 Pa for 10 s, each followed by 5 s in vacuum.", "method": {"slab": "The slab was cut from the crystal at rev-vdW-DF2's lattice (a = 3.859 Å), and is 11.1 Å thick, with its lowest 67% of atoms held.", "dft": "Plane-wave PAW DFT in our DFT code. Each adsorbed fragment and each step was calculated alone on a slab about 11 to 14 Å wide. Learned potentials proposed poses and paths, and rev-vdW-DF2 gave the structures and the adsorbates' harmonic vibrations. r²SCAN+rVV10, optB88-vdW and RPBE are single points on those. optB88-vdW is close kin to rev-vdW-DF2, so their agreement shows little. RPBE has no dispersion, and can leave a molecule unbound on those structures, which acts as a false barrier to its landing, so its kinetics means little for bulky precursors.", "network": "The steps were listed by rule: the loss of each ligand, the scissions of small fragments, chosen transfers of H and of ligands, and the ways to volatile products. A step outside that list may be faster. A metal complex or silane that any of our cycles doses is taken only in the pose in which it lands, even where a step makes it on the face. Some have a form that is lower by 0.2 to about 2 eV, so such a step can be far too slow. A larger ligand breaks down only by the one or two routes that a rough search with the learned potential PET-MAD found easiest, and takes H in one order. That choice matters: for one Ru precursor, adding other cycles' carbon fragments cut the growth 7 to 600 times, and the precursor's own deposition thousands of times.", "rates": "Harmonic transition-state theory, on the adsorbates' own modes less a saddle's lowest, with those under 50 cm⁻¹ raised to that, and ideal gases with their full entropy. There's no tunnelling, and equivalent paths count once. Diffusion and a molecule's landing in its adsorbed state are assumed to have no barrier. An atom joins or leaves a solid, with no barrier, as a bare adatom. On a flat face a lone one usually lies well above the solid, so the last ligand may leave more easily at a real step or island. A metal atom can also do so with one of the face's O, as at a kink, and in a further run with one halogen. Either can give etching, which may or may not be real. Where DFT's layers of a compound film's own elements, or of Al or Zn, gather into islands, atoms also pass straight between those and the solids, which can speed etching as well as growth, though a step's values are a lone adatom's. Other atoms first have to leave theirs.", "simulation": "Our own mean-field rate equations, with 15 sites a nm² and nothing fitted to measurements, ran from the clean face for up to 100 cycles. Residues can go on building up for thousands, so even a growth that isn't marked as still changing may later fall, or stop. By-products never return, one with a metal, Si or B but no C or H leaves no faster than its vapour pressure in that functional allows (where it isn't also a reactant, and the calculated solids and 100 Pa of O2 can make it up; RPBE's is often many powers of ten above the others', and can give false etching), and the face keeps its structure. In a cycle, residues stay on top and block the face, and a solid that their chemical potentials favour is only noted. The precursor was also run by itself, on the steps that all its cycles on this face share, and once more with its metal's carbides, nitrides, oxides and phosphides free to grow and one atomic layer of the film within reach. Any carbon of its own can also become graphite, with no barrier, in a third such run, and in no other. In those three its own O, and its N except on a nitride, are crowded as its other fragments are. No other solid has a surface of its own, so the model can miss the growth of an oxide that ends a real window. The cycles ended sooner only where they repeated exactly, or were very slow to integrate. Any others are marked as still changing if their deposit varied by over 5% plus 0.005 atoms a nm² in the last 30, unless they swing. A swing's mean can depend on the time steps. Bare foreign adatoms that are under 1e-20 a site name no solid, unless the face also holds islands of them, or bare carbon chains.", "crowding": "A fragment's binding weakens as in DFT's layers of it, or of one with the same two or more atoms other than H, and steeply beyond the densest, which a small cell can make too sharp for a large ligand. Any other, and NH3, is raised by the layer's spreading pressure times its van der Waals footprint, and if it's volatile by at most its binding. Any attraction in DFT's layers is left out, unless single atoms gather into islands. A gas with a calculated vapour pressure counts as volatile above 1e-4 Pa, a sharp switch that can itself start or stop the growth. Only this cycle's own layers lend their curves, so another cycle on this face may crowd the same fragment differently. A molecule that may lie on top of the layer takes almost no room, so one that evaporates slowly can pile up past a layer. A metal complex's saddle is raised as its reactants are, and any other by the mean of its two sides. There are no hydrogen bonds between unlike species, so NH3 and H2O are hindered too much. In 5678 of our rev-vdW-DF2 calculations of a fragment or a saddle in a layer of another, made after this rule was chosen, the mean rise was 0.52 eV, and 0.80 eV by this rule, whose mean error was 0.50 eV (77% of the rises' mean size). 40% of those layers were of O, CO, Cl or F, and 75% on pure metals. A full layer can jam, since a step's products need their whole size in it, which can give a false lack of growth. Growth can be very sensitive to those sizes: making one residue 7% smaller cut one cycle's a hundredfold, and giving fragments that differ only in H their own sizes, in place of one, moved some onsets by over 200 K, in several functionals alike. The model also assumes that H crowds only H, that bare metal atoms crowd only each other, that a co-reactant's own O, N, halogen, Si, B, Al or Zn species crowd only each other (but for O beside a halide or oxide precursor), and that all the rest crowd each other. In DFT's layers those groups do crowd each other. The assumption stands in for a real layer's defects and for reactions on top of it, so the groups' amounts can add up to more than a real face holds. One further run has a single group. Where a layer was calculated in two cells, and its lone fragment binds more strongly in the wider one than in the narrower, that gain is left out, as is any smaller repulsion."}, "checks_against_measurements": ["This model missed our pass mark against published processes (70% of each outcome right, and temperatures within 50 K, better than guessing their median and 75% in order). So did an earlier version, whose cases guided its changes. It ran at its own doses, on flat faces, and is fitted to no case, but wasn't built blind to any. Growth counted, self-limited or not, at any temperature that the paper tried, unless one foreign solid stayed favoured. The figures are rev-vdW-DF2's. Its new cases are too few for a pass. Of 6 processes that grew the metal, it grew it in 3, but all of those are just old cases with one more dose. In 6 that grew an oxide or a nitride, it grew no metal, but nothing else either. For 7 precursors, its temperatures of decomposition were a mean 219 K from the published ones (42% of the absolute temperature; +162 K with its sign), or 120 K (23%; +40 K) if their carbon can become graphite, against 85 K for guessing their median. Many of the published ones are only upper bounds, and one is disputed. On the old cases, which are no test of the changes, it grew the metal in 19 of the 24 that did (RPBE in 4, and rev-vdW-DF2 in 2 if every adsorbate crowds every other), and wrongly in 3 of the 11 that didn't. It was off by 78 K (16%; +58 K) in 18 lowest reported temperatures of growth, against 47 K for guessing, and by 267 K (50%; +255 K) in 8 of decomposition, or 126 K (24%; +37 K) with graphite, against 86 K. Temperatures outside 50 to 650 °C count as those ends, and without graphite 9 of the 15 precursors didn't decompose below 650 °C. Most of the processes that grew the metal burn the ligands of Ru, Rh or Ir, and none confirms the model's growth from a chloride, or of a silicide or an aluminide.", "Against the tabulated enthalpies of 26 whole reactions of 12 precursors (halides, carbonyls and RuO₄), for each molecule of precursor, the mean absolute error was 1.57 eV (47% of the mean size) in rev-vdW-DF2, 1.59 (47%) in r²SCAN+rVV10, 1.94 (57%) in optB88-vdW and 1.76 (52%) in RPBE. Every one was too far uphill in every method, so the methods' spread doesn't show this error. VASP repeated three of them in all but RPBE, and was a further 0.05 to 0.36 eV uphill (2% to 13% of the error). In rev-vdW-DF2, 93 differences between them of over 0.3 eV (5.1 on average) were 15% off, and 95% had the right sign. So rev-vdW-DF2 missed our pass mark (0.5 eV and 15%). For 3 that burn two precursors' ligands, the mean absolute error was 5.53 eV (8.9% of the mean size) in rev-vdW-DF2, 4.46 (7.1%) in r²SCAN+rVV10, 5.67 (9.1%) in optB88-vdW and 4.88 (7.8%) in RPBE. So rev-vdW-DF2 missed our pass mark (the same).", "Against 15 barriers of small molecules on Ru, Rh, Ir and NiAl, derived from measurements (three are those of functionals that match molecular beams, one of them RPBE), the mean absolute error was 0.41 eV (46% of the mean size) in rev-vdW-DF2, 0.50 (55%) in r²SCAN+rVV10, 0.35 (39%) in optB88-vdW and 0.16 (18%) in RPBE. On average rev-vdW-DF2 put the 7 from the gas 0.56 eV (77%) too low, the 5 splittings on the surface 0.29 eV (31%) too low and the 3 recombinations 0.28 eV (22%) too high. In rev-vdW-DF2, 29 differences between them of over 0.2 eV (0.87 on average) were 58% off, and 86% had the right sign. So rev-vdW-DF2 missed our pass mark (0.2 eV and 25%, with differences under 50% off and 85% right in sign). RPBE met it. Trends between faces are barely tested. No measured case had a halogen, a precursor or a large ligand, or was on Mo or a silicide.", "Against 9 binding energies of H, O and small molecules on Ru, Rh and Ir, derived from measurements, the mean absolute error was 0.33 eV (29% of the mean size) in rev-vdW-DF2, 0.49 (43%) in r²SCAN+rVV10, 0.33 (29%) in optB88-vdW and 0.29 (25%) in RPBE. In rev-vdW-DF2, all of them were too strong. RPBE's error is mostly that of NH₃ and two alkanes, which it binds too weakly or not at all. In rev-vdW-DF2, 7 differences between them of over 0.2 eV (0.61 on average) were 25% off, and 100% had the right sign. So rev-vdW-DF2 missed our pass mark (0.2 eV and 25%, with differences under 50% off and 85% right in sign). Trends between faces are barely tested. No measured case had a halogen, a precursor or a large ligand, or was on Mo or a compound."], "this_network": {"fragments": 69, "steps": {"with a saddle": 130, "with an estimated top": 4, "left out for want of a value": 1}, "layers": 17, "left_out": ["CH3CH* + O* → CH3C* + OH*"]}, "how_steps_are_given": "Each functional's list is the reaction energy and the barrier (electronic, in eV), and log10 of the rate constant per second at 200, 300 and 400 °C. All are for the bare face, and count from reactants that lie apart, so crowding changes them. A rate is the constant times each reactant's coverage, and a landing's is for one site at its dose's pressure. The bonds and the prefactor are rev-vdW-DF2's, and the prefactor goes with the electronic barrier at 300 °C. The lists of fastest steps rank only scissions, chosen transfers and desorption, and not additions or most other reverse steps, which may be faster.", "cycle": {"simulation": "rev-vdW-DF2's at 300 °C", "outcome": "self-limited growth", "its last cycle's balance for each Ir atom, to two figures, without traces but with side reactions, which an endless supply of gas can make huge": "Ir(acac)3(g) + 29 N2O(g) → Ir(s) + 15 CO2(g) + 0.42 CO(g) + 6.3 H2(g) + 29 N2(g) + 0.13 O2(g) + 4.5 H2O(g)", "route": "One closed route along that cycle's net flows, for one unit of Ir. Others run beside it, so its net reaction needn't be the balance.", "net": {"reaction": "Ir(acac)3(g) + 24 N2O(g) → Ir(s) + 15 CO2(g) + 21/2 H2(g) + 24 N2(g)", "electronic energy, and free energy at 200, 300 and 400 °C with each gas at 1 bar, in eV": {"rev-vdW-DF2": [-52.38, -71.73, -75.1, -78.53], "r²SCAN+rVV10": [-53.99, -73.34, -76.71, -80.14], "optB88-vdW": [-54.54, -73.88, -77.25, -80.69], "RPBE": [-56.06, -75.41, -78.78, -82.22]}, "agreement": "The functionals agree on the sign at 300 °C, where they differ by up to 3.68 eV, or 5% of its mean size.", "by_other_methods": {"about": "Enthalpy at 298 K, partly from measurement. The gases and the solid's free atoms are in each method, in Gaussians, with rev-vdW-DF2's vibrations. The atoms condense by their elements' measured enthalpies of sublimation (CRC Handbook, 2000), and a compound forms from its elements in rev-vdW-DF2. It has no spin–orbit coupling, whose lowering of a heavy atom would put deposition further downhill. No rate or simulation uses it. Against the tabulated enthalpies of 12 reductions of gaseous halides and oxides by H₂, the mean absolute error was 0.46 eV (20% of the mean size) in ωB97M-V, 0.55 (23%) in ωB97M(2) and 0.35 (15%) in CCSD(T). So ωB97M-V missed our pass mark (0.5 eV and 15%). On the 26 reactions by which the slabs' methods were checked, the mean absolute error was 0.72 eV (21% of the mean size) in ωB97M-V, 0.85 (25%) in ωB97M(2) and 0.32 (9.4%) in CCSD(T). On the 3 that burn ligands, the mean absolute error was 1.68 eV (2.7% of the mean size) in ωB97M-V, 1.68 (2.7%) in ωB97M(2) and 0.32 (2.1%) in CCSD(T) (on the 1 that gave a value). No scored case had Rh or Ir.", "enthalpy_at_25_°C_eV": {"ωB97M-V": -70.75, "ωB97M(2)": -69.83}}}, "doses": [{"dose": "Ir(acac)3", "sum": "Ir(acac)3(g) + 6 O* → Ir(s) + 6 CO2(g) + 21/2 H2(g) + 9 C*", "steps": [{"step": "Ir(acac)3(g) → Ir(acac)3*", "rev-vdW-DF2": [-2.22, 0.0, 3.6, 3.5, 3.5], "r²SCAN+rVV10": [-3.06, 0.0, 3.6, 3.5, 3.5], "optB88-vdW": [-2.22, 0.0, 3.6, 3.5, 3.5], "RPBE": [1.53, 1.53, -22.2, -19.4, -17.3]}, {"step": "Ir(acac)3* → Ir(CH3C(O)CC(CH3)O)(acac)2* + H*", "rev-vdW-DF2": [-0.91, 0.5, 9.5, 10.2, 10.7], "r²SCAN+rVV10": [-1.14, 0.5, 9.6, 10.3, 10.8], "optB88-vdW": [-0.9, 0.57, 8.8, 9.6, 10.2], "RPBE": [0.07, 0.55, 9.0, 9.8, 10.4], "bonds_at_the_saddle": "C–H 1.54 Å", "log10_prefactor": 14.6}, {"step": "Ir(CH3C(O)CC(CH3)O)(acac)2* → Ir(acac)2* + CH3C(O)CC(CH3)O*", "rev-vdW-DF2": [-0.49, 0.66, 6.4, 7.6, 8.5], "r²SCAN+rVV10": [-0.49, 0.75, 5.4, 6.8, 7.8], "optB88-vdW": [-0.45, 0.67, 6.3, 7.6, 8.4], "RPBE": [-1.0, 0.49, 8.2, 9.1, 9.8], "bonds_at_the_saddle": "Ir–O 3.27 Å", "log10_prefactor": 13.4}, {"step": "Ir(acac)2* → Ir(CH3C(O)CC(CH3)O)(acac)* + H*", "rev-vdW-DF2": [-0.8, 0.57, 8.1, 8.8, 9.3], "r²SCAN+rVV10": [-0.83, 0.56, 8.3, 8.9, 9.4], "optB88-vdW": [-0.54, 0.87, 5.0, 6.2, 7.1], "RPBE": [-0.56, 1.08, 2.8, 4.4, 5.5], "bonds_at_the_saddle": "C–H 1.50 Å", "log10_prefactor": 13.9}, {"step": "Ir(CH3C(O)CC(CH3)O)(acac)* → Ir(acac)* + CH3C(O)CC(CH3)O*", "rev-vdW-DF2": [0.24, 0.96, 4.0, 5.8, 7.1], "r²SCAN+rVV10": [0.2, 0.96, 4.0, 5.8, 7.1], "optB88-vdW": [0.21, 0.89, 4.7, 6.5, 7.6], "RPBE": [-0.28, 0.7, 6.8, 8.2, 9.1], "bonds_at_the_saddle": "Ir–O 2.69 Å", "log10_prefactor": 14.3}, {"step": "Ir(acac)* + O* → IrO(acac)*", "rev-vdW-DF2": [0.09, 0.68, 6.9, 8.2, 9.2], "r²SCAN+rVV10": [0.17, 0.87, 4.8, 6.5, 7.7], "optB88-vdW": [-0.02, 0.58, 7.8, 9.0, 9.9], "RPBE": [-0.37, 0.0, 13.0, 13.1, 13.1], "bonds_at_the_saddle": "Ir–O 2.52 Å", "log10_prefactor": 14.2}, {"step": "IrO(acac)* → IrO* + acac*", "note": "Its top is the highest of several saddles.", "rev-vdW-DF2": [-0.57, 0.53, 7.4, 8.3, 9.0], "r²SCAN+rVV10": [-0.61, 0.53, 7.4, 8.3, 9.0], "optB88-vdW": [-0.43, 0.56, 7.0, 8.0, 8.7], "RPBE": [-0.21, 0.91, 3.4, 5.0, 6.2], "bonds_at_the_saddle": "Ir–O 2.07 Å", "log10_prefactor": 13.0}, {"step": "acac* → CH3C(O)CC(CH3)O* + H*", "rev-vdW-DF2": [-0.39, 0.5, 9.4, 10.2, 10.7], "r²SCAN+rVV10": [-0.48, 0.52, 9.2, 10.0, 10.5], "optB88-vdW": [-0.36, 0.51, 9.2, 10.0, 10.6], "RPBE": [-0.46, 0.32, 11.2, 11.7, 12.0], "bonds_at_the_saddle": "C–H 1.48 Å", "log10_prefactor": 14.5}, {"step": "CH3C(O)CC(CH3)O* → CH3C(C)O* + CH3CO*", "times": "3", "rev-vdW-DF2": [-0.19, 0.73, 5.0, 6.3, 7.1], "r²SCAN+rVV10": [-0.17, 0.74, 4.9, 6.2, 7.1], "optB88-vdW": [-0.17, 0.83, 4.0, 5.4, 6.4], "RPBE": [-0.48, 0.88, 3.5, 5.0, 6.0], "bonds_at_the_saddle": "C–C 1.90 Å", "log10_prefactor": 12.7}, {"step": "CH3C(C)O* → CH3CO* + C*", "times": "3", "rev-vdW-DF2": [-0.16, 0.63, 5.1, 6.3, 7.0], "r²SCAN+rVV10": [-0.36, 0.52, 6.3, 7.2, 7.8], "optB88-vdW": [-0.11, 0.71, 4.3, 5.6, 6.5], "RPBE": [0.12, 0.95, 1.7, 3.4, 4.6], "bonds_at_the_saddle": "C–C 1.96 Å", "log10_prefactor": 11.8}, {"step": "IrO* → Ir(s) + O*, as at a kink, with no saddle by assumption", "reaction_energy_eV": {"rev-vdW-DF2": -0.83, "r²SCAN+rVV10": -0.92, "optB88-vdW": -0.75, "RPBE": -0.41}}, {"step": "CH3CO* + O* → CH3C(O)O*", "times": "6", "rev-vdW-DF2": [-0.36, 1.0, 1.7, 3.5, 4.8], "r²SCAN+rVV10": [-0.37, 1.04, 1.3, 3.2, 4.6], "optB88-vdW": [-0.38, 1.03, 1.4, 3.3, 4.6], "RPBE": [-0.57, 1.1, 0.6, 2.7, 4.1], "bonds_at_the_saddle": "C–O 1.69 Å", "log10_prefactor": 12.4}, {"step": "CH3C(O)O* → CH2C(O)O* + H*", "times": "6", "rev-vdW-DF2": [0.4, 1.3, -0.1, 2.1, 3.6], "r²SCAN+rVV10": [0.25, 1.21, 0.9, 2.9, 4.3], "optB88-vdW": [0.49, 1.42, -1.4, 1.0, 2.7], "RPBE": [0.81, 1.68, -4.1, -1.3, 0.8], "bonds_at_the_saddle": "C–H 1.44 Å", "log10_prefactor": 13.5}, {"step": "CH2C(O)O* → CHC(O)O* + H*", "times": "6", "rev-vdW-DF2": [0.13, 0.65, 7.8, 8.9, 9.6], "r²SCAN+rVV10": [0.24, 0.77, 6.6, 7.9, 8.8], "optB88-vdW": [0.16, 0.71, 7.3, 8.4, 9.2], "RPBE": [-0.07, 0.45, 10.0, 10.6, 11.1], "bonds_at_the_saddle": "C–H 1.48 Å", "log10_prefactor": 14.6}, {"step": "CHC(O)O* → CO2* + CH*", "times": "6", "rev-vdW-DF2": [-0.68, 0.59, 7.8, 8.8, 9.5], "r²SCAN+rVV10": [-0.68, 0.59, 7.8, 8.8, 9.6], "optB88-vdW": [-0.7, 0.65, 7.2, 8.3, 9.1], "RPBE": [-1.05, 0.65, 7.1, 8.3, 9.1], "bonds_at_the_saddle": "C–C 1.86 Å", "log10_prefactor": 14.0}, {"step": "CO2* → CO2(g)", "times": "6", "rev-vdW-DF2": [0.17, 0.17, 12.3, 12.5, 12.6], "r²SCAN+rVV10": [0.26, 0.26, 11.4, 11.7, 11.9], "optB88-vdW": [0.22, 0.22, 11.8, 12.0, 12.2], "RPBE": [-0.1, 0.0, 13.0, 13.1, 13.1], "log10_prefactor": 14.0}, {"step": "CH* → C* + H*", "times": "6", "rev-vdW-DF2": [0.47, 1.1, 2.6, 4.5, 5.8], "r²SCAN+rVV10": [0.37, 1.05, 3.2, 4.9, 6.2], "optB88-vdW": [0.5, 1.17, 1.9, 3.9, 5.3], "RPBE": [0.54, 1.17, 1.9, 3.9, 5.3], "bonds_at_the_saddle": "C–H 1.53 Å", "log10_prefactor": 14.2}, {"step": "2 H* → H2*", "times": "21/2", "rev-vdW-DF2": [0.96, 1.01, 4.0, 6.0, 7.3], "r²SCAN+rVV10": [1.18, 1.19, 2.2, 4.4, 6.0], "optB88-vdW": [0.88, 0.95, 4.7, 6.5, 7.8], "RPBE": [0.77, 0.93, 4.9, 6.7, 7.9], "bonds_at_the_saddle": "H–H 0.76 Å", "log10_prefactor": 14.9}, {"step": "H2* → H2(g)", "times": "21/2", "rev-vdW-DF2": [0.05, 0.05, 11.1, 11.0, 11.0], "r²SCAN+rVV10": [0.06, 0.06, 11.0, 10.9, 10.9], "optB88-vdW": [0.06, 0.06, 11.0, 10.9, 10.9], "RPBE": [-0.02, 0.0, 11.8, 11.6, 11.5], "log10_prefactor": 11.4}]}, {"dose": "N2O", "sum": "24 N2O(g) + 9 C* → 9 CO2(g) + 24 N2(g) + 6 O*", "steps": [{"step": "N2O(g) → N2O*", "times": "24", "rev-vdW-DF2": [-0.56, 0.0, 5.1, 5.0, 5.0], "r²SCAN+rVV10": [-0.74, 0.0, 5.1, 5.0, 5.0], "optB88-vdW": [-0.59, 0.0, 5.1, 5.0, 5.0], "RPBE": [0.26, 0.26, -1.1, -0.5, -0.1]}, {"step": "N2O* → N2* + O*", "times": "24", "rev-vdW-DF2": [-2.32, 0.03, 12.9, 12.9, 12.9], "r²SCAN+rVV10": [-2.5, 0.05, 12.7, 12.8, 12.8], "optB88-vdW": [-2.36, 0.02, 13.0, 13.0, 13.1], "RPBE": [-2.34, 0.04, 12.8, 12.9, 12.9], "bonds_at_the_saddle": "N–O 1.50 Å", "log10_prefactor": 13.2}, {"step": "N2* → N2(g)", "times": "24", "rev-vdW-DF2": [0.62, 0.62, 9.5, 10.5, 11.2], "r²SCAN+rVV10": [0.77, 0.77, 8.0, 9.3, 10.1], "optB88-vdW": [0.6, 0.6, 9.8, 10.8, 11.4], "RPBE": [0.18, 0.18, 13.0, 13.1, 13.1], "log10_prefactor": 16.0}, {"step": "C* + O* → CO*", "times": "9", "rev-vdW-DF2": [-1.25, 1.87, -6.5, -3.0, -0.6], "r²SCAN+rVV10": [-1.18, 2.06, -8.5, -4.7, -2.0], "optB88-vdW": [-1.36, 1.87, -6.5, -3.0, -0.6], "RPBE": [-1.66, 1.83, -6.0, -2.6, -0.3], "bonds_at_the_saddle": "C–O 1.82 Å", "log10_prefactor": 13.4}, {"step": "CO* + O* → CO2*", "times": "9", "rev-vdW-DF2": [0.8, 1.28, -0.9, 1.5, 3.2], "r²SCAN+rVV10": [0.99, 1.42, -2.3, 0.4, 2.2], "optB88-vdW": [0.75, 1.3, -1.0, 1.4, 3.0], "RPBE": [0.36, 1.35, -1.5, 1.0, 2.7], "bonds_at_the_saddle": "O–C 1.76 Å", "log10_prefactor": 12.8}, {"step": "CO2* → CO2(g)", "times": "9", "values": "as above"}]}]}, "competing_reactions": {"fastest_steps_of_each_reactant_and_ligand": {"Ir(acac)3*": [{"step": "Ir(acac)3* → Ir(CH3C(O)CC(CH3)O)(acac)2* + H*", "values": "as above"}, {"step": "Ir(acac)3* → Ir(acac)3(g)", "rev-vdW-DF2": [2.22, 2.22, -1.2, 3.0, 5.9], "r²SCAN+rVV10": [3.06, 3.06, -10.1, -4.4, -0.3], "optB88-vdW": [2.22, 2.22, -1.2, 3.0, 5.9], "RPBE": [-1.53, 0.0, 13.0, 13.1, 13.1], "log10_prefactor": 22.5}, {"step": "Ir(acac)3* + O* → Ir(CH3C(O)CC(CH3)O)(acac)2* + OH*", "rev-vdW-DF2": [-0.65, 1.43, -0.5, 2.1, 3.8], "r²SCAN+rVV10": [-0.84, 1.59, -2.2, 0.6, 2.6], "optB88-vdW": [-0.65, 1.37, 0.1, 2.5, 4.2], "RPBE": [0.27, 1.17, 2.3, 4.3, 5.7], "bonds_at_the_saddle": "C–H 1.41 Å, H–O 1.22 Å", "log10_prefactor": 14.6}], "N2O*": [{"step": "N2O* → N2* + O*", "values": "as above"}, {"step": "N2O* → N2O(g)", "rev-vdW-DF2": [0.56, 0.56, 10.4, 11.4, 12.1], "r²SCAN+rVV10": [0.74, 0.74, 8.5, 9.8, 10.7], "optB88-vdW": [0.59, 0.59, 10.2, 11.2, 11.9], "RPBE": [-0.26, 0.0, 13.0, 13.1, 13.1], "log10_prefactor": 16.4}, {"step": "N2O* → NO* + N*", "rev-vdW-DF2": [-1.36, 0.31, 9.9, 10.4, 10.8], "r²SCAN+rVV10": [-1.42, 0.38, 9.1, 9.8, 10.3], "optB88-vdW": [-1.24, 0.37, 9.2, 9.9, 10.4], "RPBE": [-1.17, 0.33, 9.7, 10.3, 10.7], "bonds_at_the_saddle": "N–N 1.82 Å", "log10_prefactor": 13.2}], "acac*": [{"step": "acac* → CH3C(O)CC(CH3)O* + H*", "values": "as above"}, {"step": "acac* → CH3C(CH)O* + CH3CO*", "rev-vdW-DF2": [-0.71, 0.39, 9.1, 9.8, 10.3], "r²SCAN+rVV10": [-0.8, 0.41, 9.0, 9.7, 10.2], "optB88-vdW": [-0.7, 0.37, 9.3, 10.0, 10.4], "RPBE": [-0.94, 0.36, 9.5, 10.1, 10.6], "bonds_at_the_saddle": "C–C 2.10 Å", "log10_prefactor": 13.2}, {"step": "acac* + O* → CH3C(O)CC(CH3)O* + OH*", "rev-vdW-DF2": [-0.13, 0.83, 5.7, 7.0, 8.0], "r²SCAN+rVV10": [-0.19, 0.88, 5.2, 6.6, 7.7], "optB88-vdW": [-0.11, 0.83, 5.6, 7.0, 8.0], "RPBE": [-0.26, 0.64, 7.7, 8.8, 9.5], "bonds_at_the_saddle": "C–H 1.28 Å, H–O 1.40 Å", "log10_prefactor": 14.4}]}, "the_precursor_alone": {"about": "One dose and purge of the precursor on the clean face at 400 °C, in rev-vdW-DF2's simulation.", "gases_given_off_less_taken_up_per_nm2": {"H2(g)": 4.9, "CO(g)": 2.9, "Ir(acac)3(g)": -0.48}, "left_on_each_nm2": {"C*": 4.0, "CH*": 0.16}, "one_of_its_routes": "Ir(acac)3(g) → Ir(s) + 6 CO(g) + 21/2 H2(g) + 9 C*", "steps": [{"step": "Ir(acac)3(g) → Ir(acac)3*", "values": "as above"}, {"step": "Ir(acac)3* → Ir(CH3C(O)CC(CH3)O)(acac)2* + H*", "values": "as above"}, {"step": "Ir(CH3C(O)CC(CH3)O)(acac)2* → Ir(acac)2* + CH3C(O)CC(CH3)O*", "values": "as above"}, {"step": "Ir(acac)2* → Ir(CH3C(O)CC(CH3)O)(acac)* + H*", "values": "as above"}, {"step": "Ir(CH3C(O)CC(CH3)O)(acac)* → Ir(acac)* + CH3C(O)CC(CH3)O*", "values": "as above"}, {"step": "Ir(acac)* → Ir(CH3C(O)CC(CH3)O)* + H*", "rev-vdW-DF2": [-0.18, 0.9, 5.1, 6.5, 7.6], "r²SCAN+rVV10": [-0.25, 0.91, 4.9, 6.4, 7.5], "optB88-vdW": [-0.1, 0.95, 4.4, 6.0, 7.2], "RPBE": [0.08, 1.09, 3.0, 4.9, 6.1], "bonds_at_the_saddle": "C–H 1.50 Å", "log10_prefactor": 14.4}, {"step": "Ir(CH3C(O)CC(CH3)O)* → Ir* + CH3C(O)CC(CH3)O*", "rev-vdW-DF2": [0.32, 0.93, 3.7, 5.5, 6.7], "r²SCAN+rVV10": [0.33, 0.97, 3.3, 5.1, 6.4], "optB88-vdW": [0.27, 0.83, 4.8, 6.3, 7.4], "RPBE": [0.18, 0.78, 5.3, 6.7, 7.8], "bonds_at_the_saddle": "Ir–O 2.68 Å", "log10_prefactor": 13.6}, {"step": "CH3C(O)CC(CH3)O* → CH3C(C)O* + CH3CO*", "times": "3", "values": "as above"}, {"step": "CH3C(C)O* → CH3CO* + C*", "times": "3", "values": "as above"}, {"step": "CH3CO* → CH2CO* + H*", "times": "6", "rev-vdW-DF2": [0.23, 0.95, 3.2, 4.7, 5.8], "r²SCAN+rVV10": [0.11, 0.88, 3.9, 5.4, 6.4], "optB88-vdW": [0.33, 1.08, 1.8, 3.5, 4.8], "RPBE": [0.49, 1.19, 0.6, 2.6, 4.0], "bonds_at_the_saddle": "C–H 1.48 Å", "log10_prefactor": 13.1}, {"step": "CH2CO* → CHCO* + H*", "times": "6", "rev-vdW-DF2": [-0.23, 0.38, 10.8, 11.3, 11.7], "r²SCAN+rVV10": [-0.17, 0.45, 10.1, 10.7, 11.2], "optB88-vdW": [-0.22, 0.42, 10.3, 10.9, 11.4], "RPBE": [-0.35, 0.26, 12.1, 12.4, 12.6], "bonds_at_the_saddle": "C–H 1.43 Å", "log10_prefactor": 14.7}, {"step": "CHCO* → CO* + CH*", "times": "6", "rev-vdW-DF2": [-1.31, 0.41, 9.4, 10.1, 10.6], "r²SCAN+rVV10": [-1.49, 0.37, 9.9, 10.5, 10.9], "optB88-vdW": [-1.3, 0.44, 9.2, 9.9, 10.4], "RPBE": [-1.37, 0.39, 9.6, 10.3, 10.8], "bonds_at_the_saddle": "C–C 1.66 Å", "log10_prefactor": 13.7}, {"step": "CO* → CO(g)", "times": "6", "rev-vdW-DF2": [2.18, 2.18, -6.5, -2.7, 0.0], "r²SCAN+rVV10": [2.43, 2.43, -9.2, -4.8, -1.8], "optB88-vdW": [2.13, 2.13, -6.0, -2.3, 0.4], "RPBE": [1.8, 1.8, -2.5, 0.7, 2.9], "log10_prefactor": 16.5}, {"step": "CH* → C* + H*", "times": "6", "values": "as above"}, {"step": "2 H* → H2*", "times": "21/2", "values": "as above"}, {"step": "H2* → H2(g)", "times": "21/2", "values": "as above"}, {"step": "Ir* → Ir(s)", "reaction_energy_eV": {"rev-vdW-DF2": -1.83, "r²SCAN+rVV10": -1.93, "optB88-vdW": -1.73, "RPBE": -1.72}}]}, "by_thermodynamics": {"about": "Each reactant's most favourable overall reaction by itself or with the film, whatever its rate, among the calculated solids and this network's gases, by rev-vdW-DF2's free energy at 300 °C.", "Ir(acac)3": {"reaction": "Ir(acac)3(g) → Ir(s) + 27/4 C(s) + 3 CO2(g) + 21/4 CH4(g)", "electronic energy, and free energy at 200, 300 and 400 °C with each gas at 1 bar, in eV": {"rev-vdW-DF2": [-4.68, -9.81, -10.78, -11.72], "r²SCAN+rVV10": [-4.52, -9.65, -10.61, -11.55], "optB88-vdW": [-4.56, -9.69, -10.65, -11.59], "RPBE": [-5.51, -10.64, -11.61, -12.55]}, "agreement": "The functionals agree on the sign at 300 °C, where they differ by up to 1.00 eV, or 9% of its mean size."}, "N2O": {"reaction": "1/2 Ir(s) + N2O(g) → 1/2 IrO2(s) + N2(g)", "electronic energy, and free energy at 200, 300 and 400 °C with each gas at 1 bar, in eV": {"rev-vdW-DF2": [-1.68, -1.61, -1.59, -1.57], "r²SCAN+rVV10": [-1.9, -1.83, -1.81, -1.79], "optB88-vdW": [-1.89, -1.82, -1.8, -1.78], "RPBE": [-1.3, -1.23, -1.21, -1.19]}, "agreement": "The functionals agree on the sign at 300 °C, where they differ by up to 0.60 eV, or 37% of its mean size."}}, "decomposition_in_the_gas": {"method": "Single points in Gaussian bases in our DFT code, on PBE0-D3(BJ) structures, for the single steps that a search with the learned potential OrbMol-v2 found likeliest. Saddles have transition-state theory's rates, and bonds that break without one a ceiling, from rejoining at every collision. The rates are for 10 Pa of the vapour in 100 Pa of N2, and are forward ones alone, so less is lost where the products rejoin. Surfaces, chains and routes of several steps aren't counted, and can be far faster. Against 5 measured rates of silanes' and aluminium alkyls' eliminations at high pressure, the rates were off by a mean factor of 18.1 in ωB97M-V, 19.8 in PBE0-D3(BJ) and 86.0 in r²SCAN-D4. As free-energy barriers, in ωB97M-V, 8 differences between them of over 0.2 eV (0.68 on average) were 29% off, and 100% had the right sign. So ωB97M-V missed our pass mark (tenfold, with differences under 50% off and 85% right in sign). No transition metal's rate was checked, nor the slowing at low pressure. These rates aren't in the simulation.", "Ir(acac)3": {"fastest_at_400_°C": "Ir(acac)3 → Ir(acac)2 + acac", "log10 of a ceiling on the calculated channels' forward rate per second at 200, 300 and 400 °C": {"ωB97M-V": [-12.3, -6.2, -2.0], "PBE0-D3(BJ)": [-11.5, -5.6, -1.4], "r²SCAN-D4": [-12.6, -6.5, -2.2], "ωB97M(2)": [-14.3, -7.9, -3.4]}}, "N2O": {"fastest_at_400_°C": "N2O → N2 + O", "doubts": ["Some of these results are doubtful; see the notes after them."], "log10 of a ceiling on the calculated channels' forward rate per second at 200, 300 and 400 °C": {"ωB97M-V": [-8.2, -5.2, -3.2], "PBE0-D3(BJ)": [-12.3, -8.5, -5.9], "r²SCAN-D4": [-14.2, -10.2, -7.3], "ωB97M(2)": [-8.5, -5.5, -3.4], "CCSD(T)": [-7.4, -4.6, -2.6]}, "notes_on_the_results": {"doubts": ["The fastest channel, N2O → N2 + O, needs a change of spin, so its real rate may be lower by many powers of ten."]}}}}, "simulated_growth": {"about": "Simulated every 25 °C. Growth is the metal's atoms a nm² in the last cycle, and counts from 0.15. It's unlimited, as in chemical vapour deposition, if it's over 30 or if a dose of the precursor by itself still deposits over a quarter as much after 200 to 1,900 s of it, on the shared steps, which lack any traps or routes that this cycle's add. That deposit may then still be changing, by tenfold or more. What one reactant deposits otherwise is named at about that share, and etching is a net loss of the metal. Such rates assume an endless supply of gas. Self-limited growth needn't be saturated, since the cycle may clear the residues that stop a reactant by itself. A window is where growth is self-limited, the metal's share of the deposit is within 9 at.% of the film's, the precursor doesn't go on depositing with its residues, and no foreign solid is named. One is named only if it's favoured at the end of every dose (in unlimited growth, of the precursor's), among the elements and the incomplete set of compounds, nearly all binary, that were calculated. The face also has to hold over one atom a nm² of each of its foreign elements, even if only in whole ligands, so a solid may be favoured within a window too. Of several, the one that gains most for each of its atoms is named, though another may be more stable. All four functionals put every checked deposition from a halide, a carbonyl or RuO4 too far uphill, by about half of its enthalpy's mean size, so a lack of growth, or etching, may be false even where they agree.", "doubt": "The precursor's carbon has no sink in the model's main runs, so any that stays shuts the face, and limits the growth by assumption. A lack of deposition by the precursor alone, or a window's upper end, is therefore no sign that it's stable. In the other limit, if its carbon can also become graphite with no barrier, which may be too easy, the precursor alone first goes on depositing at 225 °C in rev-vdW-DF2. Only bare C atoms and chains become graphite, so any other fragments can jam the face, and delay that by over 100 K. IrO3 leaves as fast as its vapour pressure in the model allows at 325 to 400 °C in rev-vdW-DF2; 500 to 625 °C in r²SCAN+rVV10; 325 to 475 °C in optB88-vdW. That rate is an upper bound, and the pressure can be several powers of ten off, so any etching, onset or end of growth there is unsure. Up to 400 °C the film is etched as IrO3 in only some functionals (375 to 400 °C in rev-vdW-DF2; 400 °C in optB88-vdW; 350 to 400 °C in RPBE), so that may be their error. At 350 °C that gas's vapour pressure is about 1e-5 Pa in rev-vdW-DF2, 1e-10 Pa in r²SCAN+rVV10, 1e-6 Pa in optB88-vdW and 1e6 Pa in RPBE. Whether rev-vdW-DF2 has a window rests on which adsorbates are assumed to crowd each other.", "rev-vdW-DF2": {"outcomes": {"50 to 150 °C": "no growth of Ir, with solid C favoured", "175 to 225 °C": "self-limited growth, with solid C favoured", "250 to 350 °C": "self-limited growth", "375 to 650 °C": "etching"}, "°C": [100, 150, 200, 250, 300, 350, 400], "Ir in a cycle": [0, 0.099, 0.68, 0.78, 0.72, 0.23, -2.0], "Ir from the precursor alone, with no sink for its carbon": [0, 0, 0, 0, 0, 0, 0], "Ir from the precursor alone, if its residues can form solids, and its carbon graphite, with no barrier": [0, 0, 0.04, 0.46, 3.3, 21, 100], "C left in broken ligands by its first dose": [14, 13, 11, 7.3, 5.6, 4.8, 4.3], "at_150_°C_where_the_cycles_give_no_growth": {"left_on_each_nm2": {"O*": 7.7, "CH3C(O)O*": 4.1, "CH*": 1.8, "C*": 0.051}, "most_limiting_step": "CH3C(O)O* → CH2C(O)O* + H*, in the dose and purge of N2O. Its barrier on the bare face is 1.30 eV. Made ten times faster both ways, it raises the growth a few cycles later from 0.099 to 0.21, the most of 35 tried that pile up no residue. Over the last 20 of 200 more cycles the mean growth is 0.21 with that haste, and 0.099 without."}}, "r²SCAN+rVV10": {"outcomes": {"50 to 150 °C": "no growth of Ir, with solid C favoured", "175 to 275 °C": "self-limited growth, with solid C favoured", "300 to 525 °C": "self-limited growth", "550 °C": "no growth of Ir", "575 to 650 °C": "etching"}, "°C": [100, 150, 200, 250, 300, 350, 400], "Ir in a cycle": [0, 0.096, 0.68, 0.73, 0.92, 0.97, 0.89], "Ir from the precursor alone, with no sink for its carbon": [0, 0, 0, 0, 0, 0, 0], "Ir from the precursor alone, if its residues can form solids, and its carbon graphite, with no barrier": [0, 0, 0.011, 0.15, 1.3, 10, 66], "C left in broken ligands by its first dose": [14, 14, 11, 8.3, 7.1, 7.4, 6.6], "at_150_°C_where_the_cycles_give_no_growth": {"left_on_each_nm2": {"O*": 8.0, "CH*": 6.7, "CH3C(O)O*": 0.71}, "most_limiting_step": "CH* + OH* → CHOH*, in the dose and purge of N2O. Its barrier on the bare face is 1.02 eV. Made ten times faster both ways, it raises the growth a few cycles later from 0.096 to 0.29, the most of 38 tried that pile up no residue. Over the last 20 of 200 more cycles the mean growth is 0.29 with that haste, and 0.096 without."}}, "optB88-vdW": {"outcomes": {"50 to 175 °C": "no growth of Ir, with solid C favoured", "200 to 225 °C": "self-limited growth, with solid C favoured", "250 to 375 °C": "self-limited growth", "400 to 650 °C": "etching"}, "°C": [100, 150, 200, 250, 300, 350, 400], "Ir in a cycle": [0, 0.01, 0.33, 0.83, 0.8, 0.59, -1.3], "Ir from the precursor alone, with no sink for its carbon": [0, 0, 0, 0, 0, 0, 0], "Ir from the precursor alone, if its residues can form solids, and its carbon graphite, with no barrier": [0, 0, 0.055, 0.58, 4.2, 26, 120], "C left in broken ligands by its first dose": [14, 13, 12, 9.1, 7.1, 5.4, 4.2], "at_175_°C_where_the_cycles_give_no_growth": {"left_on_each_nm2": {"O*": 7.7, "CH3C(O)O*": 5.6, "CH*": 0.22, "C*": 0.058}, "most_limiting_step": "CH3C(O)O* → CH2C(O)O* + H*, in the dose and purge of N2O. Its barrier on the bare face is 1.42 eV. Made ten times faster both ways, it raises the growth a few cycles later from 0.072 to 0.37, the most of 38 tried that pile up no residue. Over the last 20 of 200 more cycles the mean growth is 0.37 with that haste, and 0.072 without."}}, "RPBE": {"outcomes": {"50 to 325 °C": "no growth of Ir", "350 to 650 °C": "etching"}, "°C": [100, 150, 200, 250, 300, 350, 400], "Ir in a cycle": [0, 0, 0, -0.016, -0.075, -0.27, -0.83], "Ir from the precursor alone, with no sink for its carbon": [0, 0, 0, 0, 0, 0, 0], "Ir from the precursor alone, if its residues can form solids, and its carbon graphite, with no barrier": [0, 0, 0, 0, 0, 0, 0], "C left in broken ligands by its first dose": [0, 0, 0, 0, 0, 0, 0], "at_325_°C_where_the_cycles_give_no_growth": {"left_on_each_nm2": {"O*": 3.9}}}, "rev-vdW-DF2, if every adsorbate crowds every other": {"50 to 200 °C": "no growth of Ir, with solid C favoured", "225 to 300 °C": "no growth of Ir, with solid IrO2 favoured", "325 °C": "etching, with solid IrO2 favoured", "350 to 650 °C": "etching"}}, "one_simulated_cycle": {"about": "Cycle 3 of rev-vdW-DF2's simulation at 300 °C, on each nm². Only the largest amounts are given.", "doses": [{"dose": "Ir(acac)3", "gases_given_off_less_taken_up": {"CO2(g)": 5.5, "H2(g)": 4.5, "H2O(g)": 1.7, "Ir(acac)3(g)": -0.73, "CO(g)": 0.3}, "left_after_its_purge": {"CH*": 3.0, "C*": 2.2, "O*": 0.075}}, {"dose": "N2O", "gases_given_off_less_taken_up": {"N2O(g)": -21, "N2(g)": 21, "CO2(g)": 5.2, "H2O(g)": 1.5, "O2(g)": 0.093, "IrO3(g)": 0.017, "NO(g)": 0.017}, "left_after_its_purge": {"O*": 8.6}}]}, "simulated_window_up_to_400_°C": {"rev-vdW-DF2": "250 to 350 °C", "r²SCAN+rVV10": "300 to 400 °C", "optB88-vdW": "250 to 375 °C", "RPBE": "none", "agreement": "The functionals disagree on whether there is one.", "rev-vdW-DF2, if every adsorbate crowds every other": "none", "rev-vdW-DF2, if the steps whose tops weren't found have no barrier": "250 to 350 °C", "what the precursor's own deposition leaves of each window if its carbon can also become graphite with no barrier": {"rev-vdW-DF2": "none", "r²SCAN+rVV10": "none", "optB88-vdW": "none"}, "caveat": "Within rev-vdW-DF2's window, a long dose of the precursor by itself favours solid C. It might go on decomposing on that solid, which the model can't show, so a real window may end far lower.", "solids_within_a_cycle": "At 300 °C rev-vdW-DF2 favours solid C after Ir(acac)3, by 0.82 eV an atom; and IrO2 after N2O, by 0.21 eV an atom. The model keeps such atoms on top, for another dose to remove, so a real film may be less pure, or that solid.", "self-limited growth, without the window's other conditions": {"rev-vdW-DF2": "175 to 350 °C", "r²SCAN+rVV10": "175 to 400 °C", "optB88-vdW": "200 to 375 °C", "RPBE": "none"}}}